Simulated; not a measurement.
{"formula": "Er2SiO4S", "space_group": "Cmce", "property": "lattice thermal conductivity", "of": {"temperature_K": 600}, "method": {"name": "the phonons' Boltzmann equation with three-phonon, four-phonon and isotope scattering, and wave-like tunnelling between branches, on forces from r²SCAN", "program": "Our DFT code, phono3py 4.13 and FourPhonon 1.3, with our own scripts for the force constants", "known_error": "In our test of r²SCAN near 300 K on 7 crystals with such strongly damped phonons, it was typically a factor of 1.4 from the measured value, and mostly too low."}, "notes": ["The crystal is taken as perfectly ordered, and any mixing of its elements on one kind of site, as in a solid solution, would usually lower the conductivity, and greatly if their masses differ widely.", "The conductivity is a mean over directions, for the perfect lattice as it is at 0 K, whether or not that survives to this temperature.", "The force constants were fitted to the forces in 46 randomly displaced supercells, with Born charges found by perturbation theory in our DFT code with r²SCAN.", "The strongest bonds set the cubic forces' share, which says little of a loosely held atom.", "The carriers' medians are weighted by the heat that each mode carries, and that of the free path needn't be the product of the other two. These medians follow whichever modes still carry the heat, so more scattering can raise them.", "Branches are counted from the lowest at each wavevector.", "The phonons' mesh has 210 wavevectors, and a listed mode's share of the heat is that of all its equivalent wavevectors together. The modes nearest Γ also stand for the longer waves that the mesh misses, so their shares, and those of the lowest frequencies, depend on the mesh.", "Tunnelling between branches is in the conductivity, and is left out of the shares of the heat and of the medians.", "The 4f levels of Er, which scatter phonons and hold heat in a real crystal, are left out.", "An element's sites are numbered in the order in which the structure lists them.", "Wavevectors q are in the reciprocal axes of the conventional cell.", "Our tests of these vibrations against measurement had no crystal with a partly filled 4f shell in the core.", "The remaining notes are on the crystal's structure and ground state.", "Er is calculated as trivalent, with its 4f electrons held in the core, so their moment and levels are left out. Its PAW file is pslibrary's, regenerated with an added f projector that was set by agreement with VASP.", "The gap in r²SCAN is usually too narrow, but the 4f levels that are left out, above all Pr's and Tb's, can really lie inside a wide gap, and make the real one narrower still."], "caution": "Some of these results are doubtful; see the notes after them.", "values": {"conductivity_W_per_m_K": 1.9, "conductivity_by_axis_W_per_m_K": {"a": 2.0, "b": 1.7, "c": 2.1}, "isotopically_pure_conductivity_W_per_m_K": 1.9, "conductivity_in_100_nm_grains_W_per_m_K": 1.6, "conductivity_by_axis_within_one_100_nm_grain_W_per_m_K": {"a": 1.7, "b": 1.4, "c": 1.8}, "frequency_below_which_heat_is_carried_in_100_nm_grains_cm-1": {"50%": 59, "90%": 299}, "percent_of_heat_by_the_lowest_three_branches_in_100_nm_grains": 64, "lattice_thermal_diffusivity_mm2_per_s": 0.7, "isochoric_heat_capacity_MJ_per_m3_K": 2.72, "heat_carriers": {"median_free_path_nm": 15, "median_speed_km_per_s": 2.7, "median_lifetime_ps": 4.9, "percent_of_heat_capacity_that_carries_half_the_heat": 0.48}, "frequency_below_which_heat_is_carried_cm-1": {"50%": 53, "90%": 268}, "percent_of_heat_by_frequency_cm-1": {"0 to 50": 44, "50 to 100": 34, "100 to 150": 5, "150 to 200": 2, "200 to 250": 4, "250 to 300": 3, "300 to 350": 1, "350 to 400": 1, "400 to 450": 1, "450 to 500": 1, "over 500": 4}, "percent_of_heat_by_branch": {"1": 24, "2": 25, "3": 22, "4": 2, "5": 1, "6": 1, "7 to 96": 24}, "modes_that_carry_the_most_heat": [{"branch": 3, "at": "q = (0, 0, 1/7)", "equivalent_wavevectors": 2, "frequency_cm-1": 44, "speed_km_per_s": 5.9, "lifetime_ps": 11, "percent_of_heat": 4.0}, {"branch": 3, "at": "q = (1/5, 0, 1/7)", "equivalent_wavevectors": 4, "frequency_cm-1": 53, "speed_km_per_s": 5.3, "lifetime_ps": 6.7, "percent_of_heat": 3.5}, {"branch": 3, "at": "q = (1/5, 0, 0)", "equivalent_wavevectors": 2, "frequency_cm-1": 38, "speed_km_per_s": 5.7, "lifetime_ps": 11, "percent_of_heat": 3.2}, {"branch": 2, "at": "q = (0, 0, 1/7)", "equivalent_wavevectors": 2, "frequency_cm-1": 21, "speed_km_per_s": 3.0, "lifetime_ps": 30, "percent_of_heat": 2.9}, {"branch": 3, "at": "q = (0, 1/3, 0)", "equivalent_wavevectors": 2, "frequency_cm-1": 49, "speed_km_per_s": 5.1, "lifetime_ps": 7.4, "percent_of_heat": 2.9}, {"branch": 2, "at": "q = (1/5, 0, 0)", "equivalent_wavevectors": 2, "frequency_cm-1": 18, "speed_km_per_s": 2.9, "lifetime_ps": 36, "percent_of_heat": 2.7}, {"branch": 3, "at": "q = (1/5, 1/3, 0)", "equivalent_wavevectors": 4, "frequency_cm-1": 57, "speed_km_per_s": 4.4, "lifetime_ps": 6.1, "percent_of_heat": 2.7}, {"branch": 1, "at": "q = (1/5, 0, 1/7)", "equivalent_wavevectors": 4, "frequency_cm-1": 28, "speed_km_per_s": 2.9, "lifetime_ps": 17, "percent_of_heat": 2.6}], "heat_capacity_weighted_anharmonic_linewidth_percent_of_frequency": 4.8, "cubic_forces_at_classical_thermal_displacements_percent_of_harmonic": 19, "four_phonon_percent_of_heat_carrying_phonons_scattering": 11, "tunnelling_percent_of_conductivity": 27}, "structure": {"cell": {"a": 10.639, "b": 12.254, "c": 6.8}, "sites": [["Er", "8e", 0.25, 0.0604, 0.25], ["Er", "8f", 0, 0.1727, 0.5222], ["Si", "8e", 0.25, 0.3138, 0.25], ["O", "16g", 0.1268, 0.2359, 0.2632], ["O", "16g", 0.225, 0.1063, 0.5638], ["S", "8f", 0, 0.0083, 0.2462]], "relaxed_in": "r²SCAN", "starting_structure": "a calculated one from the Materials Project"}, "ground_state": {"method": "r²SCAN", "program": "our DFT code", "energy_above_hull_meV_per_atom": 3, "magnetic_order_without_4f_moments": "none"}, "notes_on_the_results": {"notes": ["The conductivity would be 10% higher without four-phonon scattering, and unchanged in the relaxation-time approximation.", "Our own correction for the longest sound waves, which phono3py's mesh samples poorly, gives 12% of the conductivity.", "The grains' walls are taken to scatter every phonon. The conductivity in grains includes 0.52 W/(m K) of tunnelling, which was calculated again with the walls' scattering added to the modes' widths. The values by axis within one grain include tunnelling.", "Tunnelling isn't calculated again for the mean values without four-phonon scattering and with one isotope of each element, but is held at 0.52 W/(m K).", "By the fitted force constants, the lowest optical mode at Γ is 61 cm⁻¹, with 88% of its kinetic energy on Er (85% on Er1); and the lowest mode of the waves that double the cell, at the zone-boundary point q = (1, 0, 0), is 55 cm⁻¹, with 85% of its kinetic energy on Er (80% on Er1). A mode can be low because its atoms are heavy, so these shares needn't show which atom is held most loosely.", "At 600 K its phonons are strongly damped. Heat then also shifts their frequencies, which is left out, and can change the value by a third or more.", "A separate calculation of its harmonic spectrum, by frozen waves, found no imaginary mode at its own wavevectors."]}, "run_times": {"this_property": ["Drawing of randomly displaced supercells: 2 s on 4 vCPUs (AMD EPYC).", "Our DFT code, r²SCAN single point, 50 runs: from 11 s (96 atoms, 2 k-points) to 73 s (160 atoms, 2×2×2 k-mesh) on 16 vCPUs (AMD EPYC), summing to 19 min.", "Our DFT code, r²SCAN DFPT permittivity and Born charges with their ground state (32 atoms, 24 k-points, 192-point k-mesh for the field's response in a reduced basis): 3.5 min on 16 vCPUs (AMD EPYC).", "phono3py and FourPhonon, phonon Boltzmann transport with three-phonon scattering and randomly sampled four-phonon processes, after a fit of force constants to given forces (32 atoms, 210 three-phonon q-points): 7.4 min on 16 vCPUs (AMD EPYC).", "Together these used 8.0 vCPU-hours."]}}